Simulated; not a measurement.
{"formula": "WS2", "space_group": "P6_3/mmc", "property": "point defect", "of": {"defect": "Bi on S's site"}, "method": {"name": "DD-RSH-CAM supercell at one k-point, with the atoms relaxed from where r²SCAN+rVV10 left them after a search in PBEsol, and corrected for its size, with r²SCAN+rVV10's changes of energy in a larger supercell of 114 atoms", "program": "VASP 6.6.1, with our DFT code for the band gap and the permittivities, and pydefect 0.10.1 for the correction", "known_error": "This sort of defect wasn't checked systematically, but donors' levels deeper than 0.1 eV were 0.4 eV from measured ones on average, and anion vacancies' 0.2 eV; those tests had no larger supercell and no relaxation in the hybrid. This method failed a later check on impurities of many sorts, though it would have passed without the cases in Ge. It missed 6 of 24 measured levels, and we allowed at most a fifth. With each missed one put at a band edge, it was off by 19% of the gap on average, and a guess of mid-gap by 28%. That leaves out 82 more, which it hadn't settled or hadn't been run for. Of the 17 in hosts other than Ge it missed 3, and was off by 14%, against that guess's 25%."}, "notes": ["Charges from +1 to −1 were calculated, in a supercell of 54 atoms whose images lie 9.5 Å apart. There, at one mean-value k-point, away from Γ, VASP relaxed ten defect structures with PBEsol, and then, with r²SCAN+rVV10, the best at each charge that the defect held. A relaxation stops, often at its first step in the second functional, once it is predicted to gain under 4 meV more in the first or 8 meV in the second, and that gain is counted. One that runs out of steps may have up to 50 meV left. The size correction (after Kumagai and Oba) uses a static permittivity of 5.4 to 13.3 by axis.", "Spin–orbit coupling is left out, and could move a level in the 6p shell of Bi by half an eV or more, though hardly one in its 6s shell.", "Only the nearest neighbours are listed, so longer bonds may be left out.", "The remaining notes are on the crystal's structure and ground state.", "The gap in r²SCAN+rVV10 is typically 20 to 30% too narrow, by our tests."], "values": {"host_band_gap_eV": 1.62, "stable_charges": [0, -1], "transition_levels": [{"charges": "0/-1", "above_valence_band_eV": 0.3, "below_conduction_band_eV": 1.32}], "capture_of_a_carrier": {"charge_before": 0, "captures": "electron", "zero_phonon_line_eV": 1.32, "relaxation_energy_eV": 0.08, "mean_phonon_energy_meV": null, "huang_rhys_factor": null, "classical_barrier_to_nonradiative_capture_eV": null, "emission_peak_if_radiative_eV": 1.24, "emission_width_at_300_K_eV": 0.15}}, "structure": {"cell": {"a": 3.17, "c": 12.492}, "sites": [["W", "2c", "1/3", "2/3", 0.25], ["S", "4f", "1/3", "2/3", 0.6249]], "relaxed_in": "r²SCAN+rVV10", "starting_structure": "a measured one from the Crystallography Open Database"}, "ground_state": {"method": "r²SCAN+rVV10", "program": "our DFT code", "energy_above_hull_meV_per_atom": 0, "magnetic_order": "none"}, "notes_on_the_results": {"notes": ["VASP then relaxed the perfect cell and three of the defect's structures in DD-RSH-CAM, on the same lattice but without dispersion forces. The perfect cell's atoms moved by up to 0.02 Å, which gained 0.17 eV, and the defect's structures were given the same moves beforehand. The valence-band top is the perfect cell's highest level, moved by r²SCAN's step from its k-point to the true top. The gap of 1.62 eV is DD-RSH-CAM's by our DFT code on r²SCAN's structure, plus the 0.01 eV by which relaxing widened it at the cell's k-point. These values leave out spin–orbit coupling, which narrows the ground state's gap by 0.05 eV. DD-RSH-CAM's share of exact exchange falls from 100% at short range to 9% at long range, which is the inverse of the crystal's electronic permittivity, and is half way between at 0.3 Å. Where a band edge is made of d levels whose shell isn't full, DD-RSH-CAM's gap can be far too wide: by 1 to 3 eV in the monoxides from MnO to NiO (Liu et al., 2020, J. Phys.: Condens. Matter 32, 015502). In our tests it is 0.7 eV too wide in TiO₂, whose shell is empty, and in LiCoO₂, whose cobalt has no moment, it is 6.5 eV where HSE06 gives 4.2.", "With r²SCAN+rVV10, VASP also relaxed the states that are stable or nearly so in a larger supercell, of 114 atoms whose images lie 13.8 Å apart, and corrected them likewise. That changed their energies by +0.02 eV at +1, +0.04 eV at 0 and −0.06 eV at −1. DD-RSH-CAM wasn't run in that cell, and its energies at those charges are given the same changes.", "As the Fermi level rises through the gap, the defect's charge goes from 0 to −1. (0/−1) lies 0.30 eV above the valence-band top and 1.32 eV below the conduction-band bottom. No positive state was found to be stable in the gap (though the crossing (+1/0) lies only 0.09 eV inside the valence band).", "Counting from the valence-band top, the study from r²SCAN+rVV10's energies, in HSE06's gap of 1.6 eV, has (0/−1) at 0.30 eV. That puts (0/−1) 1.28 eV below HSE06's conduction-band bottom.", "At a charge of −1, it has 3 W at 2.80 Å and 9 S at 3.22 to 3.30 Å, where S had 3 W at 2.39 Å and 6 S at 3.17 Å, and lies 0.4 Å off the site. At a charge of 0, with one unpaired electron and 62% of the atoms' spin on two W and one Bi, it has 3 W at 2.81 to 2.85 Å and 9 S at 3.22 to 3.26 Å, where S had 3 W at 2.39 Å and 6 S at 3.17 Å, and lies 0.5 Å off the site.", "The defect's own relaxation in DD-RSH-CAM gained 0.00 eV at +1, 0.00 eV at 0 and 0.00 eV at −1.", "At a charge of 0 the defect can capture an electron from the conduction-band bottom, which frees 1.32 eV. The atoms then move, by 1.3 amu^½ Å in mass-weighted distance, and give 0.08 eV to phonons, so the emission peaks at 1.24 eV. They relax too little within the cell for the phonons' energy to be told from noise, but by a classical estimate the band is 0.15 eV wide at half its height at 300 K. As it came, that energy is 22 meV, for a Huang–Rhys factor of 3.6, which is only for information. The two states' parabolas cross 4.8 eV up, which is the classical barrier to capture without light. Any error in DD-RSH-CAM's gap passes into these energies. With so little relaxation the barrier can't be told from noise either. This hybrid's light wasn't checked against measurement.", "The functionals r²SCAN+rVV10, HSE06 and DD-RSH-CAM agree that this defect can turn negative (an acceptor level), and that it is stable at a charge of 0 and −1. A level counts here however deep it is, and needn't dope the crystal. The one level that can be compared is (0/−1): r²SCAN+rVV10, HSE06 and DD-RSH-CAM put it 19%, 16% and 19% of the way up their gaps, and differ by 3% of the gap. These results aren't independent: each hybrid starts from r²SCAN+rVV10's structures and spins and tries no other charge, and r²SCAN+rVV10 takes HSE06's band edges.", "Across a series of dopants on S's site in this crystal, r²SCAN+rVV10 and HSE06 agree on the trend of the levels that both give as values. Among 6 dopants, 13 pairs of those levels have the same charges and lie at least 5% of the gap apart in some functional, and both put 13 of these pairs in the same order. That leaves out any level that one of them doesn't settle, on which they may agree less. On whether a dopant can turn positive, negative, both or neither anywhere in the gap, they agree for 9 of the 9 whose stable charges both give. DD-RSH-CAM has too few of those levels to be compared."]}, "run_times": {"this_property": ["Our DFT code, r²SCAN DFPT permittivity and Born charges with their ground state (6 atoms, 243 k-points, further k-points of its own for the field's response): 30 s on 4 vCPUs (AMD EPYC).", "Our DFT code, RPA@r²SCAN dielectric matrix at one q-point with its ground state (6 atoms, 9 k-points, 976 empty bands, 150 eV screening cutoff): 7 s on 16 vCPUs (AMD EPYC).", "Our DFT code, DD-RSH-CAM single point (6 atoms, 243 k-points): 22 s on 16 vCPUs (AMD EPYC).", "Our DFT code, DD-RSH-CAM's screened stand-in single point with band energies (6 atoms, 243 k-points, bands at 4 k-points): 52 s on 16 vCPUs (AMD EPYC).", "Our DFT code, r²SCAN single point, 2 runs (6 atoms): 5 s (98 k-points) and 5 s (432 k-points) on 4 vCPUs (AMD EPYC).", "Our DFT code, r²SCAN single point with band energies, 4 runs (6 atoms): from 4 s (98 k-points, bands at 7 k-points) to 5 s (98 k-points, bands at 21 k-points) on 4 vCPUs (AMD EPYC), summing to 18 s.", "Our DFT code, HSE06 single point with band energies (6 atoms, 243 k-points, bands at 4 k-points): 33 s on 16 vCPUs (AMD EPYC).", "Our DFT code, r²SCAN DFPT Γ-point phonons, permittivity and Born charges with their ground state (6 atoms, 243 k-points, further k-points of its own for the field's response): 18 s on 16 vCPUs (AMD EPYC).", "pydefect, finite-size charge corrections, 21 runs: 2 to 3 s each on 4 vCPUs, summing to 51 s.", "Its runs, timed or not, include those on the perfect crystal, and the semilocal search for the defect's structures."]}}